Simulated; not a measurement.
{"formula": "Ra2GdUO6", "space_group": "Fm-3m", "property": "band gap", "method": {"name": "HSE06, without phonons or spin–orbit coupling", "program": "dft", "known_error": "We have no test on such magnets, and in our tests on four magnetic dioxides of actinides HSE06 missed the measured gap by 0.3 eV on average."}, "notes": ["Whether the gap is direct is judged in the zone of the magnetic cell, which is twice as large as the crystal's primitive cell and folds its bands.", "Spin–orbit coupling, which is left out, splits a partly filled f shell, and may change this gap markedly.", "The remaining notes are on the crystal's structure and ground state.", "Nearly all the compounds of Ra from which the hull is built are copies of like elements' compounds, so a missing competing phase is likelier than usual.", "The ground state's moments on uranium are the spins alone, without the orbital moments that spin–orbit coupling brings. The real moments on uranium, and their order, may be quite different, or they may vanish.", "r²SCAN+U can choose the wrong magnetic order, or give one to a crystal that really has none."], "caution": "The crystal's structure or ground state is in some doubt; see the notes after the results.", "structure": {"cell": {"a": 8.876}, "sites": [["Ra", "8c", 0.25, 0.25, 0.25], ["Gd", "4a", 0, 0, 0], ["U", "4b", 0.5, 0.5, 0.5], ["O", "24e", 0.2572, 0, 0]], "relaxed_in": "r²SCAN+U (U = 1 eV on uranium)", "starting_structure": "a guess, made by putting other elements into another crystal's structure, with its cell estimated from like compounds, by learned potentials and a fit to DFT's volumes"}, "values": {"band_gap_eV": 4.07, "gap_type": "direct", "least_direct_gap_eV": 4.07, "band_gap_with_spin_orbit_eV": null, "sizes_of_the_largest_moments_within_atomic_spheres_μB": {"Gd": 6.86, "U": 0.88}}, "ground_state": {"method": "r²SCAN+U", "program": "dft", "energy_above_hull_meV_per_atom": 0, "band_gap_eV": 2.87, "band_gap_with_spin_orbit_eV": 2.6, "magnetic_order": "antiferromagnetic", "kind_of_order_is_decided_in_this_method": false}, "notes_on_the_results": {"notes": ["HSE06 with spin–orbit coupling isn't set up here for magnets. The change that the coupling makes in r²SCAN+U would leave a gap of 3.80 eV, but what it does to this partly filled shell there needn't hold in HSE06.", "The remaining notes are on the crystal's structure and ground state.", "The magnetic order is undecided, since the lowest states are too close to rank with confidence."]}, "run_times": {"this_property": ["HSE06 single point with band energies, 2 runs (20 atoms, 16 k-points, bands at 3 k-points, spin-polarised): 5.3 to 5.7 min each on 32 vCPUs (Intel Xeon).", "PBEsol+U single point, 2 runs (20 atoms, 16 k-points, spin-polarised): 21 to 49 s each on 4 vCPUs (Intel Xeon).", "PBEsol+U search for the lowest filling of the orbitals (20 atoms, 16 k-points, spin-polarised, light settings): 56 s on 4 vCPUs (Intel Xeon).", "Together these used 6.0 vCPU-hours."]}}